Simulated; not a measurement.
{"formula": "Cs5BiO", "space_group": "Immm", "property": "effective masses", "method": {"name": "r²SCAN+rVV10 without spin–orbit coupling or phonons, as the bare bands' conductivity masses, averaged over each edge's carriers at 300 K", "program": "The DFT code and BoltzTraP2 26.3.1"}, "notes": ["A carrier's mass is the harmonic mean over directions.", "The distance to the next band is the least at one k-point, among the states within 0.1 eV of the edge.", "Spin–orbit coupling on its heavy atoms can change the masses markedly.", "Coordinates of k are in the reciprocal axes of the conventional cell.", "The remaining notes are on the crystal's structure and ground state.", "The ground state's two gaps alone don't show whether spin–orbit coupling has inverted the bands.", "Without spin–orbit coupling, the gap in r²SCAN+rVV10 of a compound of Pb, Bi or Po can be far wider than the real one, as it is in PbTe and Bi₂Te₃.", "With spin–orbit coupling a gap in r²SCAN+rVV10 is usually too narrow, unless the bands are inverted, so it needn't be nearer the real one than the gap without."], "caution": "Some of these results are doubtful; see the notes after them.", "values": {"electron_mass_mₑ": 0.22, "electron_masses_by_direction_mₑ": {"along b": 0.21, "along c": 0.22, "along a": 0.23}, "electron_density_of_states_mass_mₑ": 0.2, "effective_density_of_conduction_states_at_300_K_per_cm3": 2.3e+18, "conduction_bottom_at": "Γ", "distance_to_the_next_conduction_band_eV": 1.36, "hole_mass_mₑ": 0.88, "hole_masses_by_direction_mₑ": {"along b": 0.33, "along a": 3.1, "along c": 13}, "hole_density_of_states_mass_mₑ": 3.4, "effective_density_of_valence_states_at_300_K_per_cm3": 1.6e+20, "valence_top_at": "zone-boundary point k = (0.5, 0, 0.5)", "distance_to_the_next_valence_band_eV": 0.15}, "structure": {"cell": {"a": 6.32, "b": 8.106, "c": 11.704}, "sites": [["Cs", "2a", 0, 0, 0], ["Cs", "8l", 0, 0.2506, 0.345], ["Bi", "2d", 0.5, 0, 0.5], ["O", "2b", 0, 0.5, 0.5]], "relaxed_in": "r²SCAN+rVV10", "starting_structure": "a calculated one from the Alexandria database"}, "ground_state": {"method": "r²SCAN+rVV10", "program": "dft", "energy_above_hull_meV_per_atom": 6, "magnetic_order": "none"}, "notes_on_the_results": {"notes": ["Spin–orbit coupling may invert these bands, which would make these masses false.", "The remaining notes are on the crystal's structure and ground state.", "The crystal's strongest bonds, judged by their lengths, formed layers before its relaxation, and now form a three-dimensional network."], "on_the_method": {"known_error": "Spin–orbit coupling takes much of this crystal's gap, so these masses can be far off, which our tests don't cover."}}, "run_times": {"this_property": ["r²SCAN+rVV10 single point with band energies (7 atoms, 72 k-points, bands at 38 k-points): 13 s on 4 vCPUs (Intel Xeon).", "r²SCAN+rVV10 single point with band energies, 5 runs (7 atoms, 72 k-points): from 9 s (bands at 256 k-points) to 13 s (bands at 320 k-points) on 16 vCPUs (AMD EPYC), summing to 52 s.", "BoltzTraP2, band interpolation and Boltzmann transport (7 atoms, 4 bands, 736 irreducible k-points): 16 s on 4 vCPUs (Intel Xeon).", "Together these used 16 vCPU-minutes."]}}